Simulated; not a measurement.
{"formula": "Cu2TaF8", "space_group": "P-3m1", "property": "orbital make-up of the electronic states", "method": {"name": "r²SCAN+U (U = 3 eV on Cu), with Löwdin's projections of the states", "program": "our DFT code", "known_error": "In our tests on eleven compounds of Cr to Ni, VASP's U, which acts on other orbitals than our DFT code's, gave the d states 1 to 9 points more of the valence edge, in one made the lowest empty state another band's, and moved the d states' centre up by up to 0.4 eV and the anion's p down by up to 0.6 in the five where those were compared, while another choice of orbitals often changes a share by 10 to 60% of itself."}, "notes": ["Our DFT code projects the states on free atoms' orbitals, made orthogonal by Löwdin's method, and our own script averages over energy, so counts and shares are approximate.", "A shell's centre is the mean energy of the middle 80% of its filled states, over all its element's atoms, and its marks are the means around their 10% and 90% points. Its count includes its share of the bonds, so a formally empty shell has one too.", "What a shell has below the lowest energy that is counted, as in the 2s bands of N, O and F, is left out, so its count can be short.", "Energies are from the Fermi level, and states are counted down to −12 eV. A shell may have gaps between its marks, so its centre is a mean and needn't be a level. Weight in a distant band can pull a mark far out, and the centre too.", "The U lowers the filled states of the shell that it acts on and raises the empty ones, so these figures depend on its size.", "Densities of states are of both spins, and are converged to about 5%, except beside narrow peaks and in dips. Those at the Fermi level are averaged over about 0.1 eV, so beside a steep edge they take in its tail.", "The rest of the states lies in shells that aren't named, such as most elements' outer s, or in no orbital, as between the atoms. Most metals' empty p shells aren't projected on, so their neighbours' counts and shares take in part of that weight.", "These states are calculated without spin–orbit coupling, which would split Ta 5d.", "The remaining notes are on the crystal's structure and ground state.", "r²SCAN+U can choose the wrong magnetic order, or give one to a crystal that really has none."], "caution": "The crystal's structure or ground state is in some doubt; see the notes after the results.", "structure": {"cell": {"a": 6.486, "c": 3.989}, "sites": [["Cu", "2d", "1/3", "2/3", 0.2682], ["Ta", "1a", 0, 0, 0], ["F", "2d", "1/3", "2/3", 0.7669], ["F", "6i", 0.1431, 0.8569, 0.2557]], "relaxed_in": "r²SCAN+U (U = 3 eV on Cu)", "starting_structure": "a calculated one from the Alexandria database"}, "values": {"filled_shells": {"Cu 3d": {"electrons_per_atom": 9.5, "centre_eV": -2.84, "lower_mark_eV": -5.1, "upper_mark_eV": -1.9}, "Ta 5d": {"electrons_per_atom": 2.0, "centre_eV": -8.13, "lower_mark_eV": -9.0, "upper_mark_eV": -6.0}, "F 2p": {"electrons_per_atom": 5.6, "centre_eV": -6.11, "lower_mark_eV": -8.4, "upper_mark_eV": -3.5}}, "states_at_the_fermi_level_per_eV_per_atom": 0.14, "mean_states_per_eV_per_atom_in_ranges_from_the_fermi_level": {"−1.5 to 0 eV": 0.061, "−0.3 to 0 eV": 0.14, "0 to 0.3 eV": 0.21, "0 to 1.5 eV": 0.097}, "shares_at_the_fermi_level_percent": {"Cu 3d": 82, "F 2p": 11, "Ta 5d": 2, "the rest": 5}, "states_at_the_fermi_level_per_eV_per_atom_of_its_element": {"Cu 3d": 0.65, "Ta 5d": 0.026, "F 2p": 0.022}}, "ground_state": {"method": "r²SCAN+U", "program": "our DFT code", "energy_above_hull_meV_per_atom": 141, "magnetic_order": "ferromagnetic", "kind_of_order_is_decided_in_this_method": false}, "notes_on_the_results": {"notes": ["Within 1.5 eV of the Fermi level the density of states, per eV and atom and averaged over about 0.1 eV, is highest (0.30) at +1.45 eV. Unaveraged, it is under 0.002, as in a gap or a very light band, from about −1.77 to −0.57 eV.", "The remaining notes are on the crystal's structure and ground state.", "The lowest calculated mixture of competing phases rests on the fitted energy of Cu, with which that metal's compounds are usually off by 0.1 eV for each of its atoms, and seldom by over 0.3. Alloys and other metal-rich compounds of Cu are left out in r²SCAN+U, and one of them might lower the mixture.", "The magnetic order is undecided, since the lowest states are too close to rank with confidence.", "The Cu ions lie on a symmetry axis and, by a rough count from the net moment, may have their d level partly filled, and no run started from a Jahn–Teller distortion that alternates from ion to ion. So r²SCAN+U could have missed a gap that needs such a distortion, or an order of the orbitals or charges.", "The electrons with a U may settle in several states, and this is the lowest that a search found in this cell.", "The ground state's Fermi level lies about 0.6 eV above a gap of about 1.2 eV, with 1 electron between them for every 11 atoms, and about 0.5 eV below a gap of about 0.7 eV, with 1 hole between them for every 11 atoms.", "The crystal comes out as a metal with its U, which suits insulators: a U favours moments, and an order of charges or orbitals that would open a gap can be missed."]}, "run_times": {"this_property": ["Our DFT code, r²SCAN+U single point with density of states (11 atoms, 441 k-points, 2,448-point k-mesh for the density of states, spin-polarised): 33 s on 16 vCPUs (AMD EPYC)."]}}